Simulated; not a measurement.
{"fragment": "CHCF2", "formula": "C2HF2", "face": "Ir(100)", "about": "Part of a network of reactions for the thermal atomic layer deposition of Ir on itself. The slab was cut from the crystal at rev-vdW-DF2's lattice (a = 3.859 Å), and is 7.7 Å thick, with its lowest 60% of atoms held. In rev-vdW-DF2 its surface energy is 22% above that of the lowest face that was tried, (111). In rev-vdW-DF2's tests of this slab with Cl, CO and an adatom, a finer k-mesh than the energies' moved an energy of adsorption by up to 0.009 eV (0.5%), a wider cell (where the site was the same) by 0.02 eV (0.9%), and more held layers by 0.06 eV (3.3%), where the percentages are of those energies' mean size. This face is as it was cut. A real clean Ir(100) takes on a denser, nearly hexagonal top layer, which many adsorbates undo, and which wasn't calculated.", "method": "Plane-wave PAW DFT. rev-vdW-DF2 made the structures and vibrations, from starts that learned potentials proposed, and r²SCAN+rVV10, optB88-vdW and RPBE are single points on those structures. optB88-vdW is close kin to rev-vdW-DF2, so their agreement shows little, and RPBE has no dispersion, so it binds large fragments too weakly. A star marks what is adsorbed. Each fragment is alone in its cell on a clean face, where a film that grows is crowded and rough. Energies are electronic, with no zero-point energy unless they say so. The slab is Ir80, with its lowest 48 atoms held, in a cell of 1.19 nm² by 25 Å, with a dipole correction. Its k-mesh is 2×2 shifted for structures and 3×3 shifted for energies, which are extrapolated from a Gaussian smearing of 0.2 eV. Each energy had a search for lower electronic states. rev-vdW-DF2's also tested for a magnet, and the other methods have spin only where it found one. Free molecules and solids were relaxed in rev-vdW-DF2 too, in cells and meshes of their own, and each method has one cutoff for them and the slab. Atoms count as bonded within 1.22 times the sum of their covalent radii plus 0.1 Å, and hollows of different stacking aren't told apart. Wavenumbers are with the slab held still, so by the reduced mass the stretch of a bond to one of its atoms is too low, by up to about half where that atom is much the lighter.", "search": "The learned potential PET-MAD relaxed 112 starts, which were made by docking it at random sites. It then tried 64 changes to the lowest. Another learned potential relaxed 144 more starts. DFT relaxed 2 of the proposed structures.", "known_errors": ["Against 9 binding energies of H, O and small molecules on Ru, Rh and Ir, derived from measurements, the mean absolute error was 0.33 eV (29% of the mean size) in rev-vdW-DF2, 0.49 (43%) in r²SCAN+rVV10, 0.33 (29%) in optB88-vdW and 0.29 (25%) in RPBE. In rev-vdW-DF2, all of them were too strong. RPBE's error is mostly that of NH₃ and two alkanes, which it binds too weakly or not at all. In rev-vdW-DF2, 7 differences between them of over 0.2 eV (0.61 on average) were 25% off, and 100% had the right sign. So rev-vdW-DF2 missed our pass mark (0.2 eV and 25%, with differences under 50% off and 85% right in sign). Trends between faces are barely tested. No measured case had a halogen, a precursor or a large ligand, or was on Mo or a compound.", "A random 75 early fragments were searched again, about three times as hard and from another seed. In rev-vdW-DF2 that found a state over 0.1 eV lower (3% of a mean formation energy) in 6 of them, by at most 0.8 eV. The larger ones among them had had about 50 to 65 starts on PET-MAD, where later ones have 112."], "first_starts_that_became_something_else_on_PET-MAD": {"CH* + CF* + F*": 3, "CCF2* + H*": 1}, "formation_energy_eV": {"reaction": "2 CH4(g) + 2 HF(g) → CHCF2* + 4.5 H2(g)", "rev-vdW-DF2": 2.5, "r²SCAN+rVV10": 2.57, "optB88-vdW": 2.49, "RPBE": 3.68, "range": "1.19 eV, 42% of their mean size (0.08 eV without RPBE)", "signs": "agree"}, "in_rev-vdW-DF2": {"bonded": "C to 2 Ir; C to 1 Ir", "bonds_to_the_slab_Å": {"C1–Ir(s)": [2.07, 2.09], "C3–Ir(s)": [2.11]}, "own_bonds_Å": {"C1–H2": 1.1, "C1–C3": 1.5, "C3–F4": 1.43, "C3–F5": 1.37}, "bader_charge_e": -0.49, "bader_charges_e": {"C1": -0.25, "H2": 0.08, "C3": 0.89, "F4": -0.6, "F5": -0.62}, "work_function_eV": {"clean": 5.81, "with_it": 5.9}, "d_band_centre_of_the_bonded_atoms_when_clean_eV": -2.02, "largest_move_of_a_slab_atom_Å": 0.11, "wavenumbers_cm-1": "62 152 188 226 261 438 508 530 678 741 788 942 1051 1126 2967", "poses_and_their_eV_above_it_on_the_structures_mesh": [["C to 2 Ir; C to 1 Ir", 0.0], ["C to 2 Ir; C to 1 Ir", 0.29]], "structure_Å": "C1 0.00 0.00 1.57; H2 -0.04 -0.66 2.45; C3 0.45 1.40 1.86; F4 -0.62 2.20 2.39; F5 1.38 1.42 2.86; Ir(s) -1.41 -0.45 0.09; Ir(s) 1.29 -0.51 0.03; Ir(s) 1.24 2.22 0.08"}, "run_times": ["a search for a fragment's poses with the learned potential PET-MAD (85 atoms): 496 s on 16 vCPUs (AMD EPYC).", "relaxations with a learned potential, and not DFT (85 atoms): 21 s on one shared H100.", "rev-vdW-DF2 relaxation of a slab, 3 runs (80 to 85 atoms): 58 to 139 s each on 16 vCPUs (AMD EPYC, Intel Xeon).", "rev-vdW-DF2 single point on a slab, with a search for lower electronic states, 3 runs (80 to 85 atoms): 29 to 664 s each on 16 vCPUs (AMD EPYC, Intel Xeon).", "r²SCAN+rVV10 single point on a slab, with a search for lower electronic states, 2 runs (80 to 85 atoms): 193 to 429 s each on 16 vCPUs (AMD EPYC, Intel Xeon).", "optB88-vdW single point on a slab, with a search for lower electronic states, 2 runs (80 to 85 atoms): 49 to 80 s each on 16 vCPUs (AMD EPYC, Intel Xeon).", "RPBE single point on a slab, with a search for lower electronic states, 2 runs (80 to 85 atoms): 56 to 136 s each on 16 vCPUs (AMD EPYC, Intel Xeon).", "rev-vdW-DF2 force constants of an adsorbate by finite differences in the DFT code (85 atoms): 733 s on 16 vCPUs (Intel Xeon)."]}